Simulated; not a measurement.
{"formula": "ZrFe4Ge2", "space_group": "Pnnm", "property": "Bader charges", "method": {"name": "r²SCAN, with Bader's analysis of the density", "program": "our DFT code", "known_error": "In our tests on over 100 crystals, our DFT code's and VASP's mean charges of an element differed by 0.01 e in the median, and by about 0.3 e at most, in perchlorates, where our DFT code's match a calculation with all the electrons."}, "notes": ["Sites are numbered by element in the order of the structure's list, and are given only where an element's atoms differ by 0.05 e or more.", "A Bader charge is not an oxidation state: in a salt it's usually smaller, and in an alloy it also counts how the atoms share the space.", "Our own script averages the atoms' charges, and gives any maximum of the density on a bond between two like atoms of a non-metal or metalloid to those atoms.", "Electrons between the atoms, as in an electride, count as an atom's unless the density has a maximum there.", "The remaining notes are on the crystal's structure and ground state.", "r²SCAN puts the magnetic metals Cr, Fe and Co too low in energy beside many of their compounds, so one that has been made can seem unstable, most of all where that element is among its competing phases.", "r²SCAN can give a metal moments that are too large, or that the real one lacks, and can choose the wrong order."], "values": {"mean_charges_e": {"Zr": 1.6, "Fe": 0.04, "Ge": -0.88}, "charges_of_unlike_sites_e": {"Fe1": 0.11, "Fe2": -0.02}, "mean_basin_volumes_Å3": {"Zr": 14.7, "Fe": 12.4, "Ge": 17.8}}, "structure": {"cell": {"a": 6.558, "b": 7.505, "c": 4.052}, "sites": [["Zr", "2a", 0, 0, 0], ["Fe", "4g", 0.1392, 0.3751, 0], ["Fe", "4g", 0.4299, 0.147, 0], ["Ge", "4g", 0.2608, 0.6852, 0]], "relaxed_in": "r²SCAN", "starting_structure": "a calculated one, made by putting other elements into a structure from the Materials Project or the Crystallography Open Database and relaxing it with the learned potential PET-OMat"}, "ground_state": {"method": "r²SCAN", "program": "our DFT code", "energy_above_hull_meV_per_atom": 42, "magnetic_order": "ferromagnetic"}, "notes_on_the_results": {"notes": ["The remaining notes are on the crystal's structure and ground state.", "The crystal's relaxation began in space group P4_2/mnm with 14 atoms in the primitive cell, and didn't keep that symmetry."]}, "run_times": {"this_property": ["Our DFT code, r²SCAN single point with Bader charges (14 atoms, 450 k-points, spin-polarised): 69 s on 16 vCPUs (AMD EPYC)."]}}